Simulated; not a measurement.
{"formula": "Rb2TeCl6", "space_group": "Fm-3m", "property": "effective masses", "method": {"name": "r²SCAN+rVV10 without spin–orbit coupling or phonons, as the bare bands' conductivity masses, averaged over each edge's carriers at 300 K", "program": "The DFT code and BoltzTraP2 26.3.1", "known_error": "In our tests against HSE06 with spin–orbit coupling, r²SCAN's mean masses were 8% off for the electrons of 12 semiconductors and 13% off for the holes of nine, which were mostly too light."}, "notes": ["The distance to the next band is the least at one k-point, among the states within 0.1 eV of the edge.", "Spin–orbit coupling on its heavy atoms can change the masses markedly.", "The remaining notes are on the crystal's structure and ground state.", "The gap of a halide in r²SCAN+rVV10 is typically 25 to 35% too narrow, by our tests.", "With spin–orbit coupling a gap in r²SCAN+rVV10 is usually too narrow, so it needn't be nearer the real one than the gap without."], "caution": "The crystal's structure or ground state is in some doubt; see the notes after the results.", "structure": {"cell": {"a": 10.145}, "sites": [["Rb", "8c", 0.25, 0.25, 0.25], ["Te", "4a", 0, 0, 0], ["Cl", "24e", 0.2507, 0, 0]], "relaxed_in": "r²SCAN+rVV10", "starting_structure": "a measured one from the Crystallography Open Database"}, "values": {"electron_mass_mₑ": 0.58, "electron_density_of_states_mass_mₑ": 1.5, "effective_density_of_conduction_states_at_300_K_per_cm3": 4.4e+19, "conduction_bottom_at": "L", "distance_to_the_next_conduction_band_eV": 0.91, "hole_mass_mₑ": 2.0, "hole_density_of_states_mass_mₑ": 8.5, "effective_density_of_valence_states_at_300_K_per_cm3": 6.3e+20, "valence_top_at": "W", "distance_to_the_next_valence_band_eV": 1.0}, "ground_state": {"method": "r²SCAN+rVV10", "program": "dft", "energy_above_hull_meV_per_atom": 0, "magnetic_order": "none"}, "notes_on_the_results": {"notes": ["The remaining notes are on the crystal's structure and ground state.", "Only estimates put some other structures of this formula higher, so one may still be lower. They rest on stored DFT results in the DFT code's r²SCAN, shifted by a fit to the scale of the DFT code's r²SCAN+rVV10. Only the shift depends on structures that a learned potential relaxed."]}, "run_times": {"this_property": ["r²SCAN+rVV10 single point with band energies, 2 runs (9 atoms, 4×4×4 k-mesh): 5 s (bands at 1 k-point) and 8 s (bands at 16 k-points) on 4 vCPUs (AMD EPYC).", "r²SCAN+rVV10 single point with band energies, 4 runs (9 atoms, 4×4×4 k-mesh): from 8 s (bands at 95 k-points) to 10 s (bands at 320 k-points) on 16 vCPUs (AMD EPYC), summing to 36 s.", "BoltzTraP2, band interpolation and Boltzmann transport (9 atoms, 4 bands, 308 irreducible k-points): 5 s on 4 vCPUs (AMD EPYC).", "Together these used 11 vCPU-minutes."]}}